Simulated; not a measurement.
{"formula": "Li2AgTiF8", "space_group": "Cmmm", "property": "band gap", "method": {"name": "HSE06, without phonons or spin–orbit coupling", "program": "dft", "known_error": "We have no test on such magnets, and in our tests on 44 magnetic insulators of 3d metals HSE06 missed the measured gap by 0.7 eV on average."}, "notes": ["Whether the gap is direct is judged in the zone of the magnetic cell, which is twice as large as the crystal's primitive cell and folds its bands.", "The remaining notes are on the crystal's structure and ground state.", "r²SCAN can choose the wrong magnetic order, or give one to a crystal that really has none."], "structure": {"cell": {"a": 6.509, "b": 6.526, "c": 6.633}, "sites": [["Li", "4k", 0, 0, 0.2401], ["Ag", "2b", 0.5, 0, 0], ["Ti", "2c", 0.5, 0, 0.5], ["F", "4g", 0.1898, 0, 0], ["F", "4h", 0.2156, 0, 0.5], ["F", "8n", 0, 0.3001, 0.2945]], "relaxed_in": "r²SCAN", "starting_structure": "a calculated one from the Alexandria database"}, "values": {"band_gap_eV": 3.01, "gap_type": "indirect", "least_direct_gap_eV": 3.04, "sizes_of_the_largest_moments_within_atomic_spheres_μB": {"Ag": 0.59, "F": 0.12}}, "ground_state": {"method": "r²SCAN", "program": "dft", "energy_above_hull_meV_per_atom": 47, "band_gap_eV": 1.27, "magnetic_order": "antiferromagnetic"}, "run_times": {"this_property": ["HSE06 single point with band energies (24 atoms, 30 k-points, bands at 7 k-points, spin-polarised): 84 s on 16 vCPUs (Intel Xeon)."]}}